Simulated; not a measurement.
{"formula": "ZnGa2O4", "space_group": "Fd-3m", "property": "band gap", "method": {"name": "HSE06, without phonons or spin–orbit coupling, but for the values that name the coupling", "program": "dft"}, "notes": ["HSE06's band edges were sought on its k-mesh, at points where the ground state's bands lie at or near their edges, and where its own levels pointed to a narrower gap. So a place that symmetry doesn't fix is usually taken from those bands, and is only rough.", "Coordinates of k are in the reciprocal axes of the conventional cell."], "caution": "The crystal's structure or ground state is in some doubt; see the notes after the results.", "values": {"band_gap_eV": 4.4, "gap_type": "indirect", "valence_top_at": "near k = (0.56, 0.56, 0)", "conduction_bottom_at": "Γ", "least_direct_gap_eV": 4.61, "least_direct_gap_at": "Γ", "band_gap_with_spin_orbit_eV": 4.39}, "structure": {"origin_choice": 2, "cell": {"a": 8.328}, "sites": [["Zn", "8a", 0.125, 0.125, 0.125], ["Ga", "16d", 0.5, 0.5, 0.5], ["O", "32e", 0.2616, 0.2616, 0.2616]], "relaxed_in": "r²SCAN", "starting_structure": "a calculated one from the Materials Project"}, "ground_state": {"method": "r²SCAN", "program": "dft", "energy_above_hull_meV_per_atom": 0, "band_gap_eV": 3.24, "magnetic_order": "none"}, "notes_on_the_results": {"notes": ["The gap with spin–orbit coupling is HSE06's, less the 0.01 eV that the coupling takes from the gap in r²SCAN on this structure.", "The remaining notes are on the crystal's structure and ground state.", "Learned potentials relaxed some other structures of this formula and put them higher, and DFT didn't calculate them, so one may still be lower.", "It is where weak absorption begins in thick crystals. A later study by ellipsometry puts the direct gap at 5.27 eV, which is 15% higher. That study suggests that defects cause the weak absorption (Hilfiker et al., Applied Physics Letters, 2021), though the tail of the broad absorption edge could too."], "on_the_method": {"known_error": "In our tests on crystals other than halides to which it gave 4 to 6 eV, HSE06 missed 14 measured band gaps by 0.4 eV on average, nearly always too narrow, and 28 edges of absorption by as much, either way."}}, "run_times": {"this_property": ["HSE06 single point with band energies (14 atoms, 4×4×4 k-mesh, bands at 1 k-point): 53 s on 16 vCPUs (AMD EPYC).", "r²SCAN+SOC single point with band energies (14 atoms, 4×4×4 k-mesh, with a search for the band edges): 41 s on 16 vCPUs (Intel Xeon).", "Together these used 25 vCPU-minutes.", "Of these, the runs added for a study of the band edges with spin–orbit coupling used 11 vCPU-minutes."]}}